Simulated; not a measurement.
{"formula": "Ba3ZnPtO6", "space_group": "R-3c", "property": "band gap", "method": {"name": "HSE06, without phonons or spin–orbit coupling, but for the values that name the coupling", "program": "dft", "known_error": "We have no test on such crystals, and in our tests on nine compounds of Pd, Pt or Ir without moments, none an oxide, fluoride or chloride, HSE06 missed the measured gap by 0.3 eV on average, either way."}, "notes": ["If this gap lies between the filled and the empty d levels of Pt, excitations within that shell can absorb light far below it.", "The change that spin–orbit coupling makes to the gap is from HSE06 made self-consistent with it.", "Coordinates of k are in the reciprocal axes of the conventional cell."], "values": {"band_gap_eV": 4.32, "gap_type": "indirect", "valence_top_at": "zone-boundary point k = (0.5, 0.5, 0)", "conduction_bottom_at": "Γ", "least_direct_gap_eV": 4.39, "least_direct_gap_at": "zone-boundary point k = (0.5, 0.5, 0)", "band_gap_with_spin_orbit_eV": 4.2, "least_direct_gap_with_spin_orbit_eV": 4.26}, "structure": {"cell": {"a": 10.118, "c": 11.49}, "sites": [["Ba", "18e", 0.3621, 0, 0.25], ["Zn", "6a", 0, 0, 0.25], ["Pt", "6b", 0, 0, 0], ["O", "36f", 0.0161, 0.1619, 0.3856]], "relaxed_in": "r²SCAN", "starting_structure": "a guess, made by putting other elements into another crystal's structure, and relaxing or resizing it with learned potentials"}, "ground_state": {"method": "r²SCAN", "program": "dft", "energy_above_hull_meV_per_atom": 0, "band_gap_eV": 3.0, "band_gap_with_spin_orbit_eV": 2.9, "magnetic_order": "none"}, "run_times": {"this_property": ["HSE06 single point with band energies, 2 runs (22 atoms, 3×3×3 k-mesh): 27 s (bands at 2 k-points) and 29 s (bands at 3 k-points) on 16 vCPUs (AMD EPYC).", "HSE06+SOC single point with band energies (22 atoms, 3×3×3 k-mesh, bands at 2 k-points): 4.2 min on 16 vCPUs (AMD EPYC).", "Together these used 82 vCPU-minutes."]}}